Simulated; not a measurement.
{"formula": "TiTaVIr", "space_group": "Pmmm", "property": "Mössbauer parameters", "of": {"nucleus": "193Ir"}, "method": {"name": "r²SCAN", "program": "dft", "known_error": "These runs use the DFT code's usual PAW data, as the ground state did."}, "notes": ["The hyperfine field rests on the calculated magnetic order, leaves out its orbital and dipolar parts, which can be as large, and isn't given as a value. It has hardly been tested at this nucleus, and may be several times off.", "Spin–orbit coupling is left out, which can move the gradients at and beside Ta and Ir. In our tests it moved some heavy elements' by next to nothing, and Bi's in Bi₂Se₃ by over half.", "The gradients are those of the magnetic state, whose order, uneven filling of the orbitals or slight distortion can give a site a gradient or an asymmetry that the structure's symmetry forbids.", "The remaining notes are on the crystal's structure and ground state.", "r²SCAN can give a metal moments that are too large, or that the real one lacks, and can choose the wrong order."], "values": {"sites": {"Ir": {"isomer_shift_mm_per_s": 1.66, "quadrupole_splitting_mm_per_s": 4.73, "Vzz_1e21_V_per_m2": 29.9, "asymmetry": 0.41, "Vzz_axis": "along a", "contact_hyperfine_field_T": null}}}, "structure": {"cell": {"a": 3.083, "b": 4.348, "c": 4.553}, "sites": [["Ti", "1a", 0, 0, 0], ["Ta", "1g", 0, 0.5, 0.5], ["V", "1d", 0.5, 0, 0.5], ["Ir", "1f", 0.5, 0.5, 0]], "relaxed_in": "r²SCAN", "starting_structure": "a calculated one from the Alexandria database"}, "ground_state": {"method": "r²SCAN", "program": "dft", "energy_above_hull_meV_per_atom": 81, "magnetic_order": "antiferromagnetic"}, "notes_on_the_results": {"notes": ["The parameters are for atoms at rest. Velocities are for the γ ray of 73 keV. The splitting has the sign of eQVzz, for the ground level's tabulated quadrupole moment Q of +751 mb (Stone, IAEA, INDC(NDS)-0833, 2021).", "At Ir the calculation gives a contact hyperfine field of zero.", "By Löwdin's projections in the DFT code, Ir's d orbitals hold 7.89 electrons, and dxy + dx²−y² − (dxz + dyz)/2 − dz² is +0.05, with z along the axis of Vzz. These counts move charge from anions to cations, so they compare only between sites with like neighbours, and to about 0.03 electron. A positive imbalance makes Vzz more positive, but uneven p orbitals, which aren't counted, often outweigh it.", "The isomer shift is against Ir metal, from the density at the nucleus by a straight line that is fitted to the measured shifts of 7 sites. So few sites make the known error itself unsure, and five of them are complex ions, which we calculated in salts of our own choice."]}, "run_times": {"this_property": ["r²SCAN single point with electric field gradients (16 atoms, 792 k-points, spin-polarised): 2.6 min on 16 vCPUs (Intel Xeon).", "r²SCAN single point with electric field gradients on a coarser k-mesh as a check (16 atoms, 336 k-points, spin-polarised): 1.9 min on 16 vCPUs (Intel Xeon).", "r²SCAN single point (16 atoms, 864 k-points, spin-polarised): 2.8 min on 16 vCPUs (Intel Xeon).", "Together these used 1.9 vCPU-hours."]}}